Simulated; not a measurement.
{"material": "amorphous SiO₂/largely crystalline HfO₂ with an oxide layer of 75% Ge and 25% Gd", "family": "dipole layers between amorphous silica and largely crystalline hafnia", "design": {"dopant": "Gd", "codopant": "Ge", "share": 75}, "added_cations_1e14_per_cm2": {"Gd": 1.81, "Ge": 5.44}, "method": "Learned potentials made this structure. NEP89 quenched the two films, and PET-MAD relaxed them, and then, with every mass set to 25 u, melted the middle of the stack at 5000 K, held it at 3200 K for 4.5 ps, cooled it to 1400 K in 9 ps and then to 100 K, and relaxed it. r²SCAN in VASP at 420 eV (PAW, Γ point, dipole correction) then relaxed it for up to 12 steps, towards 0.12 eV/Å. Atoms tagged 0 stayed where the potentials put them, and those tagged 2 moved as one body. A threshold shift is the vacuum step of a blank, which is the same stack with a layer of HfO₂, less this stack's. The learned potential is poor for open 4f shells, so it melted Y in place of Gd, and only the DFT relaxation tells the two apart. There Gd is trivalent, with its 4f electrons held in the core, so their levels are left out of the gap. Our DFT code has no PAW file of Eu, Gd or Yb with 4f in the core, so VASP calculated these cells. The undoped ones are our DFT code's.", "check_against_measurements": "This method missed its check: for six elements, differences between mean shifts were 0.32 V off, where 0.25 was allowed and predicting no change gives 0.44. That supports a large change's direction, and not its size. The other quantities are unchecked. Measured with Gd alone, in other stacks: about −0.35 V from a cap of unknown dose, though +0.11 V without the gate's silicon overlayer (Caraveo-Frescas et al., Applied Physics Letters, 2012). No measured shift was compared for Ge.", "limits": "There is no silicon channel, gate metal or fixed charge, and the layer was put at the interface by hand. The potentials have no explicit long-range electrostatics. PET-MAD's energies favour large dipoles more than r²SCAN's do, so it probably exaggerates differences between layers. The slab's free faces can set its gap. The melt's height is fixed by an assumed volume for each oxide, which the added thickness mostly repeats.", "note": "This is one small glass. Its step scatters from glass to glass by 0.6 to 1.2 V, depending on the layer, so only the mean of many is a prediction. A state's shares are of its weight inside VASP's PAW spheres, and another division would give other shares.", "zero_of_the_shifts": "The blank only adds HfO₂ to HfO₂, which should shift nothing, yet its vacuum step lies 0.26 ± 0.05 V from that of the stack with no layer, for an unknown cause. So the zero of these shifts is unsure by about that much, and those from the blank were mostly more negative than the measured ones. This layer's mean shift is negative from the blank and positive from the stack with no layer, so the calculation doesn't show which way it moves a threshold.", "threshold_shift_of_all_cells_V": {"mean": -0.176, "standard_error": 0.08, "cells": 125, "mean_from_the_stack_with_no_layer": 0.092}, "r2SCAN": {"vacuum_step_hafnia_less_silica_eV": -0.577, "slab_gap_eV": 3.55, "highest_filled_state_shares": {"O": 0.9, "Si": 0.0, "Hf": 0.1, "Gd": 0.0, "Ge": 0.0}, "lowest_empty_state_shares": {"O": 0.45, "Si": 0.02, "Hf": 0.12, "Gd": 0.03, "Ge": 0.39}, "threshold_shift_V": 0.123, "largest_force_left_eV_per_angstrom": 0.17, "dopants": {"Gd": {"effective_coordination_number": 4.93, "oxygen_bond_angstrom": 2.28, "share_of_its_oxygens_on_Si": 0.7, "share_of_its_oxygens_on_Hf": 0.4}, "Ge": {"effective_coordination_number": 4.18, "oxygen_bond_angstrom": 1.786, "share_of_its_oxygens_on_Si": 0.26, "share_of_its_oxygens_on_Hf": 0.53}}, "Si_O_Si_bridges": 42, "oxygens_on_one_Si": 12, "O_O_bonds": 0}, "structure_from_the_learned_potentials": {"cell_angstrom": [10.5, 10.5, 30.0], "elements": "O O Si Si Si O O O Si O O Si O O Si O Si O Si Si O O O O O Si O Si O O O O Si O Si Si O O Si O O O O Si O O O O O O Si O O Si O O O O O O Si O Si O Si Si O O O Si Si O O O O O O O Hf O O Hf O Hf O Hf Hf O Hf O Hf Hf O O Hf O O O Hf O O O O O O Hf O O Hf O O Hf O O Hf O Hf O Hf O Hf Hf Hf O Hf O Hf O O O Hf O O O O O O O O O Hf O O Hf Gd O Ge O Ge Ge O O O Ge O O O O O Ge O O O O Ge O Gd", "tags": "11100011100110011011101000011110000000100010011110101111001111101011100022111121112122111221121122212221122111211111211112212211121212112211111211111111111111111111111", "positions_angstrom": [[3.921, 8.55, 10.174], [9.828, 0.843, 10.857], [0.723, 6.48, 11.146], [5.177, 0.056, 7.202], [10.236, 8.836, 7.588], [8.065, 0.122, 8.901], [0.84, 4.996, 14.291], [1.604, 2.276, 10.511], [5.712, 5.908, 12.071], [1.141, 4.42, 7.982], [4.697, 5.555, 6.022], [1.254, 4.076, 12.989], [5.808, 5.161, 13.546], [2.021, 5.082, 5.617], [1.091, 3.98, 6.415], [3.472, 9.153, 12.768], [3.382, 7.988, 11.606], [6.965, 6.523, 7.165], [9.133, 10.108, 10.024], [4.631, 4.282, 9.665], [0.956, 6.375, 9.552], [5.476, 10.496, 8.765], [8.046, 6.88, 9.527], [4.266, 1.364, 6.803], [8.49, 2.088, 7.172], [3.159, 6.142, 6.147], [2.283, 10.496, 5.832], [4.781, 9.973, 10.144], [0.944, 5.01, 11.716], [2.806, 3.74, 13.09], [5.495, 4.656, 11.018], [9.384, 10.019, 6.792], [2.674, 8.983, 6.345], [4.204, 9.258, 6.923], [2.622, 1.268, 6.815], [8.585, 3.684, 6.829], [8.774, 4.814, 8.009], [2.877, 6.382, 7.735], [2.867, 1.684, 9.704], [6.706, 0.15, 6.596], [2.934, 7.616, 5.464], [1.292, 8.655, 7.177], [1.441, 0.361, 12.284], [8.154, 0.487, 7.323], [1.854, 2.555, 6.237], [8.411, 9.066, 11.06], [3.218, 5.056, 9.841], [4.632, 9.76, 15.092], [4.086, 2.759, 9.481], [9.471, 7.399, 7.395], [7.3, 2.217, 14.76], [7.084, 4.106, 6.238], [7.036, 6.835, 11.865], [0.607, 1.564, 11.59], [5.868, 9.895, 11.29], [1.844, 7.523, 11.681], [10.009, 3.853, 5.982], [5.543, 4.683, 8.385], [7.783, 6.422, 15.005], [9.73, 6.928, 11.56], [8.298, 7.436, 11.012], [5.559, 5.27, 16.429], [2.715, 0.048, 13.221], [2.164, 1.002, 8.375], [6.264, 5.841, 15.062], [2.068, 5.464, 8.798], [0.313, 2.731, 12.695], [3.592, 0.523, 10.53], [8.717, 1.553, 15.149], [8.352, 6.4, 8.028], [6.032, 5.204, 6.912], [10.206, 9.215, 9.169], [9.351, 3.254, 22.892], [1.845, 10.114, 22.273], [2.062, 1.719, 20.695], [5.454, 7.275, 14.798], [4.382, 6.809, 12.065], [2.098, 3.235, 18.551], [3.288, 8.514, 22.722], [9.964, 6.618, 19.047], [4.564, 3.625, 18.706], [1.013, 6.749, 20.396], [9.93, 8.598, 24.536], [5.988, 3.555, 21.86], [1.876, 1.519, 24.198], [3.057, 1.478, 22.535], [8.904, 8.363, 19.231], [5.014, 5.579, 21.676], [5.809, 3.318, 17.076], [4.105, 3.296, 22.688], [8.662, 1.335, 22.687], [0.658, 10.476, 20.552], [9.709, 10.376, 19.076], [6.786, 4.67, 23.432], [5.98, 10.383, 21.546], [2.035, 10.314, 14.683], [9.742, 6.948, 22.651], [7.188, 7.661, 24.463], [5.913, 6.534, 23.511], [7.723, 0.363, 17.536], [9.856, 10.089, 22.397], [1.48, 3.47, 22.398], [1.957, 8.566, 24.352], [6.761, 2.091, 22.823], [2.901, 7.993, 20.863], [0.602, 6.84, 24.112], [1.699, 6.73, 22.413], [2.454, 10.217, 19.285], [6.034, 7.252, 20.515], [10.186, 5.021, 20.902], [1.868, 4.945, 24.421], [3.5, 1.598, 19.117], [8.681, 5.241, 17.19], [7.655, 8.848, 20.785], [5.824, 10.277, 16.739], [5.039, 1.065, 17.979], [8.696, 5.158, 22.653], [6.982, 3.719, 15.237], [8.533, 1.6, 19.124], [2.112, 4.978, 16.787], [0.78, 3.352, 20.372], [2.999, 5.091, 22.712], [0.488, 3.302, 24.092], [2.121, 6.987, 18.642], [8.358, 8.457, 23.058], [9.872, 1.337, 24.38], [3.506, 8.503, 19.027], [7.622, 4.296, 20.887], [10.018, 1.701, 20.914], [7.355, 10.251, 23.056], [3.295, 5.228, 18.679], [9.892, 5.128, 24.433], [7.433, 1.076, 20.617], [5.372, 8.306, 22.274], [7.394, 6.743, 22.078], [4.636, 6.601, 19.135], [3.918, 6.681, 23.773], [4.284, 10.438, 22.96], [5.25, 9.16, 19.876], [0.159, 8.534, 20.437], [8.645, 4.965, 19.146], [4.656, 1.459, 20.82], [9.846, 3.237, 18.944], [0.664, 10.187, 23.986], [5.885, 10.301, 13.31], [0.034, 7.053, 15.918], [2.24, 3.083, 16.675], [4.496, 8.61, 17.199], [8.854, 6.739, 16.366], [1.396, 6.067, 15.54], [0.966, 2.508, 15.567], [2.365, 4.985, 20.469], [8.5, 8.286, 17.189], [8.661, 10.48, 16.046], [6.683, 1.892, 13.303], [2.637, 7.287, 15.221], [7.476, 6.708, 19.272], [10.368, 10.245, 16.302], [6.06, 1.579, 15.732], [1.218, 0.761, 15.872], [2.369, 1.209, 17.151], [3.95, 1.089, 13.267], [3.868, 3.13, 15.97], [7.349, 3.132, 18.323], [4.135, 8.11, 15.512], [7.304, 9.757, 15.186], [4.604, 3.078, 13.848]]}, "structure_after_r2SCAN": {"cell_angstrom": [10.5, 10.5, 30.0], "elements": "O O Si Si Si O O O Si O O Si O O Si O Si O Si Si O O O O O Si O Si O O O O Si O Si Si O O Si O O O O Si O O O O O O Si O O Si O O O O O O Si O Si O Si Si O O O Si Si O O O O O O O Hf O O Hf O Hf O Hf Hf O Hf O Hf Hf O O Hf O O O Hf O O O O O O Hf O O Hf O O Hf O O Hf O Hf O Hf O Hf Hf Hf O Hf O Hf O O O Hf O O O O O O O O O Hf O O Hf Gd O Ge O Ge Ge O O O Ge O O O O O Ge O O O O Ge O Gd", "tags": "11100011100110011011101000011110000000100010011110101111001111101011100022111121112122111221121122212221122111211111211112212211121212112211111211111111111111111111111", "positions_angstrom": [[3.898, 8.547, 10.196], [9.816, 0.778, 10.888], [0.726, 6.368, 11.204], [5.177, 0.056, 7.202], [10.236, 8.836, 7.588], [8.065, 0.122, 8.901], [0.85, 4.655, 14.417], [1.593, 2.199, 10.536], [5.74, 5.798, 12.059], [1.141, 4.42, 7.982], [4.697, 5.555, 6.022], [1.322, 3.906, 13.039], [5.848, 5.035, 13.525], [2.021, 5.082, 5.617], [1.091, 3.98, 6.415], [3.426, 8.983, 12.848], [3.387, 7.898, 11.602], [6.965, 6.523, 7.165], [9.113, 10.072, 10.033], [4.626, 4.254, 9.647], [0.932, 6.29, 9.602], [5.476, 10.496, 8.765], [8.043, 6.836, 9.535], [4.266, 1.364, 6.803], [8.49, 2.088, 7.172], [3.159, 6.142, 6.147], [2.283, 10.496, 5.832], [4.799, 9.959, 10.176], [0.972, 4.928, 11.836], [2.882, 3.585, 13.122], [5.523, 4.579, 10.985], [9.384, 10.019, 6.792], [2.674, 8.983, 6.345], [4.204, 9.258, 6.923], [2.622, 1.268, 6.815], [8.585, 3.684, 6.829], [8.774, 4.814, 8.009], [2.877, 6.382, 7.735], [2.867, 1.658, 9.713], [6.706, 0.15, 6.596], [2.934, 7.616, 5.464], [1.292, 8.655, 7.177], [1.46, 0.206, 12.253], [8.154, 0.487, 7.323], [1.854, 2.555, 6.237], [8.407, 8.994, 11.042], [3.228, 5.056, 9.832], [4.344, 9.496, 15.373], [4.049, 2.754, 9.423], [9.471, 7.399, 7.395], [7.206, 1.677, 15.13], [7.084, 4.106, 6.238], [7.062, 6.748, 11.894], [0.628, 1.44, 11.614], [5.836, 9.834, 11.363], [1.862, 7.412, 11.686], [10.009, 3.853, 5.982], [5.543, 4.683, 8.385], [7.691, 6.241, 15.12], [9.73, 6.836, 11.588], [8.312, 7.366, 11.026], [5.45, 5.046, 16.282], [2.598, -0.154, 13.342], [2.164, 1.002, 8.375], [6.143, 5.774, 15.019], [2.068, 5.464, 8.798], [0.37, 2.579, 12.747], [3.63, 0.533, 10.547], [8.579, 0.995, 15.629], [8.352, 6.4, 8.028], [6.032, 5.204, 6.912], [10.206, 9.215, 9.169], [9.095, 2.789, 23.098], [1.589, 9.65, 22.48], [1.758, 1.239, 20.916], [5.282, 7.162, 14.759], [4.44, 6.744, 12.025], [1.988, 2.756, 18.762], [3.032, 8.05, 22.928], [9.732, 6.153, 19.251], [4.481, 3.399, 18.716], [0.78, 6.297, 20.602], [9.674, 8.134, 24.743], [5.73, 3.114, 22.099], [1.62, 1.055, 24.405], [2.801, 1.014, 22.742], [8.688, 7.914, 19.49], [4.755, 5.113, 21.9], [5.764, 3.194, 17.162], [3.849, 2.832, 22.894], [8.406, 0.871, 22.894], [0.377, 10.02, 20.797], [9.466, 9.927, 19.338], [6.53, 4.206, 23.639], [5.713, 9.924, 21.77], [1.744, 10.041, 14.697], [9.486, 6.484, 22.857], [6.932, 7.197, 24.67], [5.657, 6.07, 23.718], [7.489, -0.179, 17.892], [9.6, 9.625, 22.603], [1.225, 3.006, 22.605], [1.701, 8.102, 24.558], [6.518, 1.634, 23.007], [2.64, 7.556, 21.067], [0.346, 6.376, 24.318], [1.443, 6.265, 22.62], [2.164, 9.724, 19.495], [5.805, 6.802, 20.737], [9.927, 4.562, 21.124], [1.612, 4.481, 24.628], [3.173, 1.006, 19.335], [8.293, 4.881, 17.393], [7.436, 8.384, 21.028], [5.602, 9.916, 17.009], [4.745, 0.387, 18.41], [8.44, 4.693, 22.859], [6.911, 3.25, 15.329], [8.272, 1.16, 19.361], [2.02, 4.551, 16.998], [0.537, 2.901, 20.598], [2.743, 4.626, 22.919], [0.232, 2.838, 24.299], [1.9, 6.536, 18.859], [8.102, 7.993, 23.265], [9.616, 0.873, 24.586], [3.3, 8.028, 19.235], [7.356, 3.855, 21.084], [9.735, 1.258, 21.129], [7.099, 9.787, 23.262], [3.065, 4.777, 18.923], [9.636, 4.664, 24.639], [7.156, 0.6, 20.816], [5.116, 7.841, 22.481], [7.138, 6.278, 22.3], [4.393, 6.174, 19.392], [3.662, 6.217, 23.98], [4.028, 9.974, 23.166], [5.01, 8.67, 20.131], [-0.096, 8.065, 20.669], [8.399, 4.506, 19.367], [4.336, 0.976, 21.059], [9.635, 2.808, 19.169], [0.408, 9.723, 24.192], [5.73, 9.766, 13.505], [-0.09, 6.533, 16.198], [2.201, 2.643, 16.866], [4.352, 8.114, 17.415], [8.708, 6.328, 16.562], [1.314, 5.642, 15.754], [0.844, 2.151, 15.804], [2.099, 4.519, 20.69], [8.443, 7.929, 17.374], [8.497, 9.829, 16.446], [6.602, 1.276, 13.684], [2.509, 6.9, 15.408], [7.262, 6.297, 19.488], [10.272, 9.757, 16.571], [5.955, 1.255, 16.209], [1.008, 0.38, 16.037], [2.27, 0.748, 17.273], [3.855, 0.838, 13.503], [3.812, 2.78, 16.118], [7.175, 2.738, 18.52], [3.956, 7.803, 15.71], [7.072, 9.317, 15.501], [4.643, 2.802, 14.002]]}, "run_times": ["melt and quench of 2 cells with the learned potential PET-MAD, 64 runs (167 atoms): 2,115 to 6,260 s each on 4 vCPUs (AMD EPYC, Intel Xeon).", "r²SCAN relaxation in VASP, 127 runs (167 atoms): 898 to 16,058 s each on 16 vCPUs (AMD EPYC, Intel Xeon).", "HSE06 single point in VASP, 4 runs (167 atoms): 1,691 to 2,529 s each on 16 vCPUs (AMD EPYC).", "r²SCAN relaxation in VASP, with no result as it passed its time limit: 24,004 s on 16 vCPUs (AMD EPYC)."]}